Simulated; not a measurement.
{"formula": "Ti3Nb3Sn2", "space_group": "Pmm2", "property": "plasma frequency and Fermi velocity", "method": {"name": "r²SCAN", "program": "The DFT code and BoltzTraP2 26.3.1", "known_error": "In our tests on 28 metals, its plasma frequencies missed the measured ones by 13% in the median and were mostly too high, most of all in the magnets Fe and FeSn, at 1.7 and 2.6 times the measured."}, "notes": ["BoltzTraP2 interpolated the bands from 629 irreducible k-points. The sums over the Fermi surface are at 300 K, without spin–orbit coupling. The plasma frequency is Drude's, unscreened. All electrons are taken to have one mean free path λ, which isn't calculated. Correlations that make electrons heavier are left out.", "These are the figures of the magnetic order that is given, and can change much with that order.", "The remaining notes are on the crystal's structure and ground state.", "r²SCAN can give a metal moments that are too large, or that the real one lacks, and can choose the wrong order."], "structure": {"cell": {"a": 5.25, "b": 5.306, "c": 5.288}, "sites": [["Ti", "1a", 0, 0, 0], ["Ti", "2h", 0.5, 0.25, 0.2566], ["Nb", "1a", 0, 0, 0.5005], ["Nb", "2f", 0.2471, 0.5, 0.7405], ["Sn", "1b", 0, 0.5, 0.2425], ["Sn", "1c", 0.5, 0, 0.7539]], "relaxed_in": "r²SCAN", "starting_structure": "a calculated one from the Open Quantum Materials Database"}, "values": {"plasma_frequency_eV": 2.91, "rms_fermi_velocity_1e5_m_per_s": 2.26, "resistivity_times_mean_free_path_1e-16_ohm_m2": 15.0, "lowest_plasma_frequency_eV": 2.89, "highest_plasma_frequency_eV": 2.95, "resistivity_times_mean_free_path_along_best_axis_1e-16_ohm_m2": 14.3, "resistivity_times_mean_free_path_along_worst_axis_1e-16_ohm_m2": 15.5, "spin_polarisation_of_current_percent": 7}, "ground_state": {"method": "r²SCAN", "program": "dft", "energy_above_hull_meV_per_atom": 56, "magnetic_order": "ferromagnetic"}, "notes_on_the_results": {"notes": ["The plasma frequency is 2.95 eV along c, 2.90 along b and 2.89 along a, with a root mean square of 2.91.", "The resistivity times λ is 14.3 × 10⁻¹⁶ Ω m² along c, 15.4 along b and 15.5 along a, with a harmonic mean of 15.0.", "The mean plasma frequency is 2.13 eV for the majority spin and 1.99 eV for the minority spin, which add in squares. In these sums the two spins have 0.68 and 0.49 states per eV and atom, with root-mean-square velocities of 2.17 and 2.38 × 10⁵ m/s. With one relaxation time, the current's spin polarisation is 7%, in favour of the majority spin.", "The remaining notes are on the crystal's structure and ground state.", "Another structure of this formula, one from the Materials Project in space group R32, lies 12 meV per atom below the crystal."]}, "run_times": {"this_property": ["r²SCAN single point with band energies, 5 runs (8 atoms, 768 k-points, spin-polarised): from 53 s (bands at 96 k-points) to 2.1 min (bands at 320 k-points) on 16 vCPUs (Intel Xeon), summing to 7.5 min.", "BoltzTraP2, band interpolation and Boltzmann transport, 3 runs (8 atoms, 18 bands): from 5 s (96 irreducible k-points) to 8 s (629 irreducible k-points) on 4 vCPUs (AMD EPYC), summing to 18 s.", "Together these used 2.0 vCPU-hours."]}}